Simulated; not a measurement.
{"material": "amorphous Pb₄₈Te₅₂ oxide", "family": "optical oxide films and glasses", "design": {"base": "Pb", "second": "Te", "second_percent": 52, "third": null, "third_percent": 0, "fourth": null, "fourth_percent": 0}, "nominal_atomic_percent": {"O": 60.32, "Pb": 19.05, "Te": 20.63}, "method": "One cell of this glass, which learned potentials quenched from the melt and DFT then relaxed. One cell's values scatter about the glass's. Springs kept the hot anions from pairing. So fast a quench leaves more disorder than a real glass has, and the composition may really crystallise or unmix. VASP then calculated the cells in r²SCAN+rVV10 at one k-point, without spin. A cell counts as relaxed if no force is over 0.15 eV/Å. A learned potential proposes how the ions follow a strain or a field, and directions in which it slides are pinned. That can leave one cell's modulus a fifth too high. The moduli are Voigt's averages, an upper bound. Neighbours are counted within 1.32 times the cation's usual distance to its three nearest anions, and their means are over the cations. The mean bond length averages each kind of bond's median. The formation energy is from the elements' crystals and molecules, whose runs had their own cutoff and k-meshes, with no correction. The electrons' responses are plain r²SCAN's. The spectrum is of independent electrons on a finer mesh, with the empty bands raised by HSE06's shift. Tauc's line is fitted where α is 30,000 to 200,000 per cm, and no gap is given where it ends well below the cells' lowest transitions. The index is at 633 nm, from ε∞ in a finite field, with that spectrum's dispersion.", "check_against_measurements": {"summary": "Against measurements on dense films and bulk glasses of oxides and oxynitrides, this method's mean error, and its root-mean-square error in a change, were: density 1% low and 5% (45 cases); Young's modulus 18% low and 21% (29 cases); index 1% high and 3% (34 cases); dielectric constant κ 3% low and 37% (76 cases); Tauc gap 13% low and 23% (31 cases, and 1 with no value). Over amorphous materials of all sorts, they were 1% high and 2% for 50 bond lengths, and 1% high and 13% for 53 coordination numbers. No formation energy or thermal conductivity was compared.", "properties": {"density": {"bar": "met", "least_change_taken_as_resolved": "12%"}, "Young's modulus": {"bar": "missed, with an error in a change of 21% (23% among films), against a bar of 11% and 64% for predicting no change", "least_change_taken_as_resolved": "26%"}, "refractive index": {"bar": "missed, with an error in a change of 4.1% among films, against a bar of 3.5% and 19% for predicting no change", "least_change_taken_as_resolved": "7%"}, "dielectric constant κ": {"bar": "missed, with an error in a change of 37% (45% among films), against a bar of 15% and 90% for predicting no change", "least_change_taken_as_resolved": "57%"}, "Tauc gap": {"bar": "missed, with an error in a change of 23%, against a bar of 9% and 39% for predicting no change", "least_change_taken_as_resolved": "26%"}, "mean bond length": {"bar": "missed, with an error in a change of 2.7% among films, against a bar of 2% and 22% for predicting no change", "least_change_taken_as_resolved": "4%"}, "mean coordination number": {"bar": "missed, with an error in a change of 13% (15% among films), against a bar of 10% and 69% for predicting no change", "least_change_taken_as_resolved": "17%"}}}, "atoms_in_the_cell": {"O": 61, "Pb": 19, "Te": 21}, "density_g_per_cm3": 6.666, "youngs_modulus_gpa": 31.55, "mean_coordination": 4.475, "mean_bond_length_angstrom": 2.239, "formation_energy_ev_per_atom": -1.205, "bulk_modulus_gpa": 22.936, "shear_modulus_gpa": 12.414, "failures": [], "structure_from_the_learned_potential": {"cubic_cell_side_angstrom": 12.354, "positions_angstrom": {"O": [[8.626, 5.312, 10.748], [9.013, 9.277, 8.06], [5.361, 8.044, 1.472], [4.974, 2.621, 8.846], [2.832, 4.192, 8.839], [2.905, 9.496, 2.831], [10.941, 0.184, 4.137], [2.247, 4.348, 3.713], [3.085, 1.546, 10.595], [1.677, 1.74, 2.533], [2.073, 6.974, 7.304], [5.926, 0.179, 2.128], [6.179, 7.685, 8.962], [7.05, 6.011, 0.662], [8.81, 11.246, 5.704], [1.624, 6.669, 10.546], [9.257, 2.653, 5.803], [10.534, 12.051, 10.29], [3.531, 6.271, 2.489], [10.713, 6.92, 4.007], [1.684, 8.914, 12.336], [11.0, 6.645, 10.004], [2.631, 2.091, 5.09], [8.443, 5.632, 5.643], [0.409, 8.751, 4.193], [11.323, 2.603, 8.683], [11.497, 6.553, 6.798], [9.95, 9.977, 3.461], [7.715, 0.849, 11.963], [11.357, 1.887, 0.951], [7.714, 10.983, 9.895], [7.214, 8.802, 11.765], [11.249, 4.442, 5.093], [5.324, 5.14, 9.937], [8.726, 6.435, 8.317], [10.734, 9.62, 11.665], [3.776, 9.148, 8.05], [6.386, 3.015, 5.948], [4.062, 7.952, 11.09], [5.434, 5.706, 7.213], [2.837, 9.091, 5.487], [5.761, 2.685, 11.386], [5.725, 10.189, 4.135], [2.179, 1.687, 7.801], [3.08, 11.064, 10.706], [0.304, 11.671, 12.132], [1.299, 4.038, 6.589], [0.174, 4.044, 2.164], [7.861, 1.918, 9.385], [6.64, 10.618, 7.487], [8.761, 4.652, 2.824], [7.039, 10.234, 1.672], [7.938, 1.724, 3.768], [9.769, 6.527, 0.605], [0.575, 10.753, 2.367], [4.933, 2.777, 2.943], [0.999, 12.283, 9.271], [11.827, 4.129, 11.763], [6.002, 0.317, 4.856], [2.19, 4.85, 0.662], [6.386, 5.904, 3.707]], "Pb": [[4.914, 11.109, 6.146], [6.763, 2.319, 1.776], [7.541, 7.77, 6.962], [4.595, 6.118, 0.33], [11.148, 12.081, 1.68], [11.301, 8.492, 2.42], [4.932, 4.362, 4.55], [8.695, 10.969, 11.921], [6.835, 3.95, 8.159], [2.361, 11.014, 0.677], [12.296, 1.11, 7.54], [5.604, 9.64, 10.087], [4.527, 8.044, 3.725], [3.949, 0.869, 3.359], [0.646, 5.47, 8.538], [12.062, 6.405, 12.028], [10.103, 2.838, 3.66], [10.185, 2.126, 10.491], [10.009, 4.413, 7.105]], "Te": [[2.93, 3.249, 7.063], [6.94, 11.435, 3.319], [0.494, 2.987, 0.55], [4.059, 3.376, 10.34], [7.204, 8.345, 1.228], [2.288, 8.434, 10.624], [8.648, 5.066, 0.374], [11.87, 10.747, 10.67], [2.123, 8.835, 7.227], [1.17, 2.735, 4.031], [6.572, 1.139, 10.514], [8.258, 6.177, 3.86], [9.168, 7.065, 10.026], [1.745, 5.618, 2.301], [12.077, 6.159, 5.078], [2.883, 0.065, 9.384], [4.666, 6.513, 8.725], [7.604, 1.581, 5.651], [8.403, 11.047, 8.076], [10.515, 10.92, 5.003], [1.588, 10.201, 3.959]]}}, "structure_relaxed_by_dft": {"cubic_cell_side_angstrom": 12.367, "positions_angstrom": {"O": [[8.682, 5.3, 10.766], [8.934, 9.278, 8.143], [5.371, 8.038, 1.459], [4.971, 2.618, 8.845], [2.842, 4.187, 8.814], [2.879, 9.444, 2.814], [10.874, 0.141, 4.161], [2.23, 4.321, 3.725], [3.124, 1.511, 10.587], [1.627, 1.752, 2.555], [2.109, 6.93, 7.263], [5.975, 0.177, 2.094], [6.176, 7.632, 9.026], [7.08, 5.99, 0.637], [8.756, 11.164, 5.677], [1.596, 6.694, 10.531], [9.246, 2.639, 5.827], [10.574, 12.122, 10.333], [3.568, 6.215, 2.546], [10.727, 6.936, 4.041], [1.658, 8.932, 12.314], [11.008, 6.674, 10.015], [2.669, 2.053, 5.07], [8.441, 5.64, 5.638], [0.392, 8.805, 4.214], [11.355, 2.653, 8.71], [11.531, 6.56, 6.816], [9.933, 9.972, 3.413], [7.734, 0.927, 11.95], [11.328, 1.937, 0.972], [7.716, 11.076, 9.922], [7.229, 8.835, 11.796], [11.271, 4.453, 5.113], [5.312, 5.107, 9.933], [8.745, 6.432, 8.335], [10.764, 9.785, 11.827], [3.853, 9.059, 7.997], [6.385, 3.003, 5.941], [4.033, 7.949, 11.098], [5.418, 5.741, 7.228], [2.843, 9.073, 5.466], [5.758, 2.705, 11.358], [5.733, 10.216, 4.124], [2.222, 1.669, 7.811], [3.093, 11.037, 10.688], [0.37, 11.778, 12.141], [1.307, 3.955, 6.571], [0.164, 4.102, 2.158], [7.84, 1.94, 9.367], [6.613, 10.685, 7.543], [8.801, 4.67, 2.835], [7.013, 10.218, 1.702], [7.932, 1.765, 3.777], [9.774, 6.53, 0.601], [0.61, 10.782, 2.369], [4.91, 2.793, 2.885], [1.027, 12.289, 9.287], [11.837, 4.133, 11.776], [5.995, 0.339, 4.819], [2.193, 4.899, 0.68], [6.422, 5.893, 3.69]], "Pb": [[4.929, 11.13, 6.127], [6.784, 2.338, 1.782], [7.5, 7.74, 6.991], [4.608, 6.092, 0.353], [11.187, 12.104, 1.687], [11.32, 8.491, 2.415], [4.93, 4.378, 4.511], [8.665, 11.029, 11.98], [6.835, 3.95, 8.138], [2.399, 11.008, 0.672], [12.324, 1.145, 7.568], [5.606, 9.628, 10.097], [4.541, 8.055, 3.724], [3.939, 0.88, 3.299], [0.646, 5.46, 8.545], [12.084, 6.407, 12.037], [10.116, 2.831, 3.684], [10.199, 2.176, 10.517], [10.005, 4.421, 7.112]], "Te": [[2.957, 3.228, 7.072], [6.949, 11.455, 3.31], [0.467, 3.007, 0.583], [4.07, 3.37, 10.339], [7.207, 8.354, 1.231], [2.277, 8.447, 10.617], [8.678, 5.056, 0.375], [11.895, 10.828, 10.742], [2.181, 8.785, 7.209], [1.181, 2.717, 4.088], [6.578, 1.156, 10.505], [8.28, 6.185, 3.86], [9.175, 7.051, 10.042], [1.762, 5.622, 2.335], [12.089, 6.164, 5.093], [2.905, 0.043, 9.383], [4.652, 6.502, 8.756], [7.6, 1.581, 5.643], [8.384, 11.058, 8.108], [10.464, 10.873, 4.988], [1.607, 10.211, 3.949]]}}, "run_times": ["melt and quench on the learned potential PET-MAD-S 1.6 (with VASP's single points, to correct its pressure), 6 runs (98 to 101 atoms): 4,454 to 5,126 s each on 4 vCPUs (Intel Xeon).", "r²SCAN+rVV10 relaxation in VASP, 6 runs (98 to 101 atoms): 620 to 4,064 s each on 16 vCPUs (AMD EPYC, Intel Xeon).", "r²SCAN response to a field in VASP, 3 runs (98 to 101 atoms): 1,217 to 2,697 s each on 16 vCPUs (AMD EPYC, Intel Xeon).", "r²SCAN+rVV10 force constants in VASP, 3 runs (98 to 101 atoms): 852 to 1,118 s each on 16 vCPUs (AMD EPYC, Intel Xeon).", "r²SCAN+rVV10 elastic constants in VASP, 6 runs (98 to 101 atoms): 1,243 to 1,609 s each on 16 vCPUs (AMD EPYC, Intel Xeon).", "HSE06 levels in VASP, 4 runs (98 to 101 atoms): 313 to 456 s each on 16 vCPUs (AMD EPYC, Intel Xeon).", "r²SCAN optical spectrum in VASP, 4 runs (98 to 101 atoms): 744 to 2,589 s each on 16 vCPUs (AMD EPYC, Intel Xeon).", "r²SCAN response to a field in VASP, with no result: 7,435 s on 16 vCPUs (AMD EPYC)."]}